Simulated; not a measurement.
{"formula": "BaSi(PO4)2", "space_group": "C2/m", "property": "refractive index and optical absorption", "method": {"name": "r²SCAN by independent particles, moved to HSE06's gap, without excitons, local fields, phonons or spin–orbit coupling", "program": "dft", "known_error": "In our tests on 54 crystals with direct gaps over 1.2 eV, it missed the refractive index measured below the gap by 3% on average, while Abbe numbers were about a quarter too high, and absorption near the edge was often only half the measured."}, "notes": ["The onsets share the error of HSE06's gap. In our tests on 19 crystals other than halides to which it gave over 6 eV, HSE06 missed the measured gap, mostly an edge of absorption, by 0.65 eV on average, and was usually too narrow.", "The remaining notes are on the crystal's structure and ground state.", "The gap in r²SCAN is typically 20 to 30% too narrow, by our tests."], "values": {"refractive_index_at_long_wavelengths": 1.64, "electronic_permittivity": 2.68, "refractive_index_at_589_nm": 1.65, "refractive_index_at_589_nm_by_polarisation": {"at 5° from a": 1.64, "along b": 1.64, "nearly perpendicular to the ab plane": 1.67}, "birefringence_at_long_wavelengths": 0.028, "birefringence_at_589_nm": 0.029, "abbe_number": 86, "onset_of_direct_absorption_at_1_per_μm_eV": 8.07, "onset_above_band_gap_eV": 0.68, "onset_of_direct_absorption_at_10_per_μm_eV": 9.14, "direct_absorption_at_589_nm_per_μm": 0, "efficiency_of_an_ideal_solar_cell_0.5_μm_thick_by_direct_absorption_percent": 0.0}, "structure": {"cell": {"a": 7.902, "b": 4.974, "c": 7.659, "beta": 94.73}, "sites": [["Ba", "2a", 0, 0, 0], ["Si", "2c", 0, 0, 0.5], ["P", "4i", 0.3658, 0, 0.6909], ["O", "4i", 0.2171, 0, 0.5524], ["O", "4i", 0.3203, 0, 0.8793], ["O", "8j", 0.0233, 0.2478, 0.3348]], "relaxed_in": "r²SCAN", "starting_structure": "a calculated one from the Open Quantum Materials Database"}, "ground_state": {"method": "r²SCAN", "program": "dft", "energy_above_hull_meV_per_atom": 0, "magnetic_order": "none"}, "notes_on_the_results": {"notes": ["Every transition is moved up by 1.18 eV, which makes the least direct gap 7.46 eV, as in HSE06. The band gap in HSE06 is 7.40 eV, and without phonons nothing is absorbed between the two.", "The transition across r²SCAN's least direct gap, at Γ, is forbidden or nearly so: its Kane energy 2|p|²/m is under 0.01 eV. The first transition at that point whose mean Kane energy is 1 eV or more lies 1.64 eV higher.", "Direct absorption that is under 1 per μm, but can still matter in a thick piece, begins at the least direct gap of 7.46 eV.", "Some polarisation reaches 1 per μm at 7.89 eV, and at 8.67 eV all of them do, a spread of 0.78 eV.", "Up to 14 eV, the mean ε₂, smoothed, has a peak of 3.5 at 12.7 eV."]}, "run_times": {"this_property": ["HSE06 single point with band energies (12 atoms, 36 k-points, bands at 2 k-points): 22 s on 16 vCPUs (AMD EPYC).", "r²SCAN single point with independent-particle optics, 2 runs (12 atoms, 108 k-points): 7 s (1 k-point for the optics, 29 empty bands) and 2.6 min (42 empty bands) on 4 vCPUs (AMD EPYC).", "Together these used 17 vCPU-minutes."]}}